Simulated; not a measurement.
{"formula": "Ca2CuAu4Al3", "space_group": "P-4m2", "property": "plasma frequency and Fermi velocity", "method": {"name": "r²SCAN", "program": "The DFT code and BoltzTraP2 26.3.1", "known_error": "In our tests on 28 metals, its plasma frequencies missed the measured ones by 13% in the median and were mostly too high, most of all in the magnets Fe and FeSn, at 1.7 and 2.6 times the measured."}, "notes": ["BoltzTraP2 interpolated the bands from 660 irreducible k-points. The sums over the Fermi surface are at 300 K, without spin–orbit coupling. The plasma frequency is Drude's, unscreened. All electrons are taken to have one mean free path λ, which isn't calculated. Correlations that make electrons heavier are left out."], "values": {"plasma_frequency_eV": 5.43, "rms_fermi_velocity_1e5_m_per_s": 7.28, "resistivity_times_mean_free_path_1e-16_ohm_m2": 12.6, "lowest_plasma_frequency_eV": 4.1, "highest_plasma_frequency_eV": 5.99, "resistivity_times_mean_free_path_along_best_axis_1e-16_ohm_m2": 10.2, "resistivity_times_mean_free_path_along_worst_axis_1e-16_ohm_m2": 23.7}, "structure": {"cell": {"a": 4.362, "c": 10.455}, "sites": [["Ca", "2g", 0, 0.5, 0.2454], ["Cu", "1a", 0, 0, 0], ["Au", "1c", 0.5, 0.5, 0.5], ["Au", "1d", 0, 0, 0.5], ["Au", "2g", 0, 0.5, 0.8667], ["Al", "1b", 0.5, 0.5, 0], ["Al", "2g", 0, 0.5, 0.6289]], "relaxed_in": "r²SCAN", "starting_structure": "a calculated one from the Alexandria database"}, "ground_state": {"method": "r²SCAN", "program": "dft", "energy_above_hull_meV_per_atom": 61, "magnetic_order": "none"}, "notes_on_the_results": {"notes": ["The plasma frequency is 5.99 eV in the ab plane and 4.10 along c, with a root mean square of 5.43. On their own k-mesh, these sums have 0.42 states per eV and atom at the Fermi level.", "The resistivity times λ is 10.2 × 10⁻¹⁶ Ω m² in the ab plane and 23.7 along c, with a harmonic mean of 12.6."]}, "run_times": {"this_property": ["r²SCAN single point with band energies (10 atoms, 256 k-points, bands at 50 k-points): 38 s on 4 vCPUs (AMD EPYC).", "r²SCAN single point with band energies, 6 runs (10 atoms, 256 k-points): from 15 s (bands at 252 k-points) to 29 s (bands at 660 k-points) on 16 vCPUs (AMD EPYC), summing to 2.1 min.", "BoltzTraP2, band interpolation and Boltzmann transport, 4 runs (10 atoms, 8 bands): from 9 s (50 irreducible k-points) to 16 s (660 irreducible k-points) on 4 vCPUs (AMD EPYC), summing to 45 s.", "Together these used 39 vCPU-minutes."]}}